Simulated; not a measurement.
{"formula": "Cu2ScSb2O4Se2", "space_group": "I4/mmm", "property": "electric field gradients and quadrupole couplings", "method": {"name": "r²SCAN+rVV10", "program": "dft", "known_error": "In our tests on 74 crystals, 83 quadrupole couplings of various elements lay typically 10% from the measured ones, and within 25% four times in five, though small ones can be far off."}, "notes": ["The gradients are for atoms at rest. Vzz is the tensor's principal value of largest size. A coupling is the size of eQVzz/h, for the isotope's tabulated quadrupole moment Q (Stone, IAEA, INDC(NDS)-0833, 2021).", "Spin–orbit coupling is left out, which can move the gradients at and beside Sb. In our tests it moved some heavy elements' by next to nothing, and Bi's in Bi₂Se₃ by over half."], "caution": "Some of these results are doubtful; see the notes after them.", "structure": {"cell": {"a": 3.689, "c": 24.229}, "sites": [["Cu", "4d", 0, 0.5, 0.25], ["Sc", "2a", 0, 0, 0], ["Sb", "4e", 0, 0, 0.4026], ["O", "8g", 0, 0.5, 0.053], ["Se", "4e", 0, 0, 0.1849]], "relaxed_in": "r²SCAN+rVV10", "starting_structure": "a calculated one from the Alexandria database"}, "values": {"sites": {"Cu": {"Vzz_1e21_V_per_m2": 1.28, "asymmetry": 0.0, "Vzz_axis": "along c", "isotope": "63Cu", "quadrupole_coupling_size_MHz": 6.8, "highest_NQR_line_MHz": 3.4}, "Sc": {"Vzz_1e21_V_per_m2": -0.33, "asymmetry": 0.0, "isotope": "45Sc", "quadrupole_coupling_size_MHz": 1.74, "highest_NQR_line_MHz": 0.373}, "Sb": {"Vzz_1e21_V_per_m2": -19.1, "asymmetry": 0.0, "isotope": "121Sb", "quadrupole_coupling_size_MHz": 250, "highest_NQR_line_MHz": 75.1}, "O": {"Vzz_1e21_V_per_m2": 5.98, "asymmetry": 0.87, "isotope": "17O", "quadrupole_coupling_size_MHz": 3.7, "highest_NQR_line_MHz": 1.0}, "Se": {"Vzz_1e21_V_per_m2": null}}}, "ground_state": {"method": "r²SCAN+rVV10", "program": "dft", "energy_above_hull_meV_per_atom": 14, "magnetic_order": "none"}, "notes_on_the_results": {"notes": ["In 10²¹ V/m², Vzz comes out as −0.3 (asymmetry 0.00) at Se. That isn't given as a value, since it changes much with the k-points.", "By Löwdin's projections, Cu's d orbitals hold 9.74 electrons, and dxy + dx²−y² − (dxz + dyz)/2 − dz² is +0.06, with z along the axis of Vzz. These counts move charge from anions to cations, so they compare only between sites with like neighbours, and to about 0.03 electron. A positive imbalance makes Vzz more positive, but uneven p orbitals, which aren't counted, often outweigh it.", "At Sc, Sb and O, a coarser mesh of k-points may change the gradient by up to a quarter, or by 0.04 × 10²¹ V/m² where it is small.", "Where the asymmetry is near 1, Vzz's sign and axis say little.", "The remaining notes are on the crystal's structure and ground state.", "The ground state's Fermi level lies about 0.4 eV below a gap of about 0.3 eV, with 1 hole between them for every 11 atoms."]}, "run_times": {"this_property": ["r²SCAN+rVV10 single point with electric field gradients (11 atoms, 1,152 k-points): 14 s on 16 vCPUs (AMD EPYC).", "r²SCAN+rVV10 single point with electric field gradients (11 atoms, 512 k-points): 27 s on 4 vCPUs (AMD EPYC).", "r²SCAN+rVV10 single point (11 atoms, 512 k-points): 36 s on 4 vCPUs (AMD EPYC).", "Together these used 7.9 vCPU-minutes."]}}